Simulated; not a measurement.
{"formula": "Sr3LaCd4", "space_group": "P4/mmm", "property": "orbital make-up of the electronic states", "method": {"name": "r²SCAN, with Löwdin's projections of the states", "program": "our DFT code", "known_error": "In our tests on 61 crystals, our DFT code and VASP agreed within 0.05 eV on a centre and 1 point on a share nine times in ten, but another choice of orbitals often changes a share by 10 to 60% of itself, and typically moves a centre by 0.1 eV, or by 0.3 for an early metal's d and 0.7 for a metal's p."}, "notes": ["Our DFT code projects the states on free atoms' orbitals, made orthogonal by Löwdin's method, and our own script averages over energy, so counts and shares are approximate.", "A shell's centre is the mean energy of the middle 80% of its filled states, over all its element's atoms, and its marks are the means around their 10% and 90% points. Its count includes its share of the bonds, so a formally empty shell has one too.", "In our tests against measurement (in arXiv:1505.05245 and arXiv:2007.11150), r²SCAN put the d states of Zn and Cd 1.6 to 3.2 eV too high.", "Energies are from the Fermi level, and states are counted down to −12 eV, or −17 for La 5d and Cd 4d. A shell may have gaps between its marks, so its centre is a mean and needn't be a level. Weight in a distant band can pull a mark far out, and the centre too.", "Densities of states are of both spins, and are converged to about 5%, except beside narrow peaks and in dips. Those at the Fermi level are averaged over about 0.1 eV, so beside a steep edge they take in its tail.", "The rest of the states lies in shells that aren't named, such as most elements' outer s, or in no orbital, as between the atoms. Most metals' empty p shells aren't projected on, so their neighbours' counts and shares take in part of that weight.", "The empty d shell of Sr is projected on for the shares, and not for the counts.", "The d shells of Sr and La are wide enough to take in part of the neighbours' states, so their weight in the filled states and at the Fermi level can be too high.", "The f shell of La is empty in the free atom, so its count is mixed in from other states, and its weight in the filled states and at the Fermi level depends much on the projection."], "caution": "The crystal's structure or ground state is in some doubt; see the notes after the results.", "values": {"filled_shells": {"La 5d": {"electrons_per_atom": 2.8, "centre_eV": -1.36, "lower_mark_eV": -3.9, "upper_mark_eV": -0.2}, "La 4f": {"electrons_per_atom": 0.1, "centre_eV": -0.78, "lower_mark_eV": -4.0, "upper_mark_eV": -0.1}, "Cd 4d": {"electrons_per_atom": 10.0, "centre_eV": -8.93, "lower_mark_eV": -9.0, "upper_mark_eV": -8.8}}, "states_at_the_fermi_level_per_eV_per_atom": 0.69, "mean_states_per_eV_per_atom_in_ranges_from_the_fermi_level": {"−1.5 to 0 eV": 0.67, "−0.3 to 0 eV": 0.69, "0 to 0.3 eV": 0.7, "0 to 1.5 eV": 0.73}, "shares_at_the_fermi_level_percent": {"Sr 4d": 40, "La 5d": 18, "La 4f": 3, "the rest": 39}, "states_at_the_fermi_level_per_eV_per_atom_of_its_element": {"Sr 4d": 0.74, "La 5d": 0.98, "La 4f": 0.15, "Cd 4d": 0.007}}, "structure": {"cell": {"a": 4.007, "c": 16.068}, "sites": [["Sr", "1a", 0, 0, 0], ["Sr", "2g", 0, 0, 0.2528], ["La", "1b", 0, 0, 0.5], ["Cd", "2h", 0.5, 0.5, 0.1253], ["Cd", "2h", 0.5, 0.5, 0.3833]], "relaxed_in": "r²SCAN", "starting_structure": "a calculated one from the Alexandria database"}, "ground_state": {"method": "r²SCAN", "program": "our DFT code", "energy_above_hull_meV_per_atom": 2, "magnetic_order": "ferromagnetic", "kind_of_order_is_decided_in_this_method": false}, "notes_on_the_results": {"notes": ["Within 1.5 eV of the Fermi level the density of states, per eV and atom and averaged over about 0.1 eV, is highest (1.34) at the upper end of that range. Within 1.5 eV of the Fermi level it is lowest (0.24) at the lower end of that range.", "The remaining notes are on the crystal's structure and ground state.", "The magnetic order is undecided, since a rougher run with opposed spins, which are slight within the atomic spheres, ended near or below parallel spins and wasn't followed up. DFT often gives a metal weak moments that the real one lacks, so this one's may not be real."]}, "run_times": {"this_property": ["Our DFT code, r²SCAN single point with density of states, 4 runs (8 atoms, 1,024-point k-mesh for the density of states, spin-polarised): from 20 s (243 k-points) to 1.7 min (676 k-points) on 16 vCPUs, summing to 4.2 min.", "Of these, the runs added for the analysis of the shells (methods run: r²SCAN) used 32 vCPU-minutes.", "Of these, the runs added for the analysis of the Fermi level (methods run: r²SCAN) used 34 vCPU-minutes.", "A calculation may also rest on runs that weren't added for it."]}}